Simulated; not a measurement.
{"formula": "Y4GeTe3", "space_group": "Cmmm", "property": "relaxed structure and formation energy", "method": {"name": "r²SCAN+rVV10", "program": "dft", "known_error": "On compounds with a large volume per atom in our tests, it missed measured formation enthalpies by 0.06 eV per atom and volumes by 1.7% on average. Its competing phases and elements may have used any of our builds. Put on one zero, their energies agreed within 0.13 meV per atom in nine of ten, but about one magnetic run in fifty ended in another state."}, "notes": ["A learned potential took the relaxation's first steps, and DFT finished it. No distortion of lower symmetry was looked for, except any that an order of spins or orbitals brings, so the crystal may be unstable against one.", "The values with spin–orbit coupling rest on a further run, with no atom moved. All the others leave it out.", "The hull is built from a list of measured and predicted phases of these elements, in the same method. Most of those were relaxed by a learned potential and then loosely by DFT, which in a few left the potential's cell as it was.", "In our tests the cohesive energies of 22 transition metals missed by 0.4 eV per atom on average, and a compound carries its elements' errors in proportion.", "The states at the Fermi level are averaged over about 0.1 eV.", "A label such as Y1 counts that element's sites, in the structure's order.", "The formation energy is relative to hcp Y (ferromagnetic in r²SCAN+rVV10, unlike the real metal; the moments lower that metal by about 40 meV per Y atom), diamond Ge and trigonal Te.", "Our list of phases has no other structure of this formula, so none was compared."], "values": {"formation_energy_eV_per_atom": -1.54, "energy_above_hull_meV_per_atom": 4, "cohesive_energy_eV_per_atom": 5.16, "band_gap_eV": 0.0, "states_at_fermi_level_per_eV_per_atom": 0.37, "unenhanced_sommerfeld_coefficient_mJ_per_K2_per_mol_of_atoms": 0.87, "density_g_per_cm3": 5.97, "volume_Å3_per_atom": 28.21, "magnetic_order": "none", "formation_energy_with_spin_orbit_eV_per_atom": -1.533, "band_gap_with_spin_orbit_eV": 0.0, "states_at_fermi_level_with_spin_orbit_per_eV_per_atom": 0.37, "dimensions_of_bonding": 3, "is_polar": false, "nearest_neighbours_Å": {"Y–Ge": 2.85, "Y–Te": 3.05}, "neighbours": {"Y1": "2 Ge at 2.89 Å and 4 Te (2 at 3.05 and 2 at 3.21 Å)", "Y2": "1 Ge at 2.85 Å and 5 Te (4 at 3.05 and 1 at 3.24 Å)", "Ge": "6 Y (2 at 2.85 and 4 at 2.89 Å) [octahedron, angles 85 to 95°]", "Te1": "6 Y (4 at 3.21 and 2 at 3.24 Å)", "Te2": "6 Y at 3.05 Å"}, "shortest_distances_of_other_pairs_Å": {"Y–Y": 3.89}, "lowest_mixture_of_other_formulas": [{"formula": "Y3GeTe2", "space_group": "C2/m", "share_of_atoms": 0.5, "formation_energy_eV_per_atom": -1.526, "structure_is_by_analogy": true}, {"formula": "Y6GeTe5", "space_group": "C2/m", "share_of_atoms": 0.5, "formation_energy_eV_per_atom": -1.56, "structure_is_from": "Alexandria"}], "energy_above_that_mixture_meV_per_atom": 4}, "structure": {"cell": {"a": 8.679, "b": 12.172, "c": 4.273}, "sites": [["Y", "4g", 0.276, 0, 0], ["Y", "4j", 0, 0.2659, 0.5], ["Ge", "2c", 0.5, 0, 0.5], ["Te", "2d", 0, 0, 0.5], ["Te", "4e", 0.25, 0.25, 0]], "relaxed_in": "r²SCAN+rVV10", "before_relaxation": {"source": "a calculated one from the Alexandria database", "space_group": "Cmmm", "cell": {"a": 8.728, "b": 12.259, "c": 4.298}, "sites": [["Y", "4g", 0.2766, 0, 0], ["Y", "4j", 0, 0.2664, 0.5], ["Ge", "2c", 0.5, 0, 0.5], ["Te", "2d", 0, 0, 0.5], ["Te", "4e", 0.25, 0.25, 0]]}}, "notes_on_the_results": {"notes": ["Through its 4 Te, Y1 shares edges with 5 Y, and corners with 10 Y (Y–Te–Y 83 to 180°). Through its 5 Te, Y2 shares edges with 8 Y, and corners with 9 Y (Y–Te–Y 83 to 180°). That count leaves out Ge.", "The relaxed crystal is itself among the listed phases, one from Alexandria.", "No lower state came from starting with parallel spins."]}, "run_times": {"relaxation_and_ground_state": ["The learned potential PET-MAD, first guess at the structure, which DFT may not use (8 atoms): 10 s on 4 vCPUs (Intel Xeon).", "r²SCAN+rVV10 single point, 5 runs (8 atoms): from 12 s (128 k-points, light settings) to 23 s (384 k-points) on 4 vCPUs (AMD EPYC), summing to 87 s.", "r²SCAN+rVV10 relaxation (8 atoms, 180 k-points, 5 steps): 10 s on 16 vCPUs (AMD EPYC).", "r²SCAN+rVV10 single point with band energies (8 atoms, 224 k-points, bands at 168 k-points): 9 s on 16 vCPUs (AMD EPYC).", "r²SCAN+rVV10 single point with density of states (8 atoms, 105 k-points, 840-point k-mesh for the density of states): 8 s on 16 vCPUs (AMD EPYC).", "r²SCAN+rVV10+SOC single point with density of states (8 atoms, 105 k-points, 840-point k-mesh for the density of states): 32 s on 16 vCPUs (AMD EPYC).", "Together these used 22 vCPU-minutes."]}}